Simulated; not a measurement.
{"formula": "Hg3SeS2", "space_group": "Cmc2_1", "property": "quasiparticle band gap", "method": {"name": "G₀W₀ from HSE06, without phonons or spin–orbit coupling", "program": "dft"}, "notes": ["Spin–orbit coupling on Hg can narrow the gap by tenths of an eV or more where its p or d states form a band edge, above all a degenerate one.", "The DFT code gives the quasiparticle levels, and our own scripts extrapolate them in plane waves and k-points and interpolate them onto a denser mesh of k-points."], "caution": "Some of these results are doubtful; see the notes after them.", "values": {"band_gap_eV": 0.32, "gap_type": "direct", "valence_top_at": "Γ", "conduction_bottom_at": "Γ", "least_direct_gap_eV": 0.32, "numerical_error_eV": 0.07, "quasiparticle_weight_at_valence_top": 0.71, "quasiparticle_weight_at_conduction_bottom": 0.74, "gap_between_the_same_states_in_HSE06_eV": 0.26, "gap_between_the_same_states_with_bare_exchange_eV": 5.0, "band_gap_with_spin_orbit_eV": null}, "structure": {"cell": {"a": 12.68, "b": 7.314, "c": 6.909}, "sites": [["Hg", "4a", 0, 0.1765, 0], ["Hg", "8b", 0.1714, 0.338, 0.4805], ["Se", "4a", 0, 0.1703, 0.613], ["S", "8b", 0.1686, 0.3351, 0.1106]], "relaxed_in": "r²SCAN+rVV10", "starting_structure": "a calculated one from the Alexandria database"}, "ground_state": {"method": "r²SCAN+rVV10", "program": "dft", "energy_above_hull_meV_per_atom": 40, "band_gap_eV": 0.0, "band_gap_with_spin_orbit_eV": 0.0, "magnetic_order": "none"}, "notes_on_the_results": {"notes": ["On 48 k-points, with the screening and the empty bands cut off at 100 eV, G₀W₀'s gap is an unconverged 0.15 eV. Extrapolating the mesh, from 24 and 48 points, changes that by +0.05 eV. Extrapolating the basis, by runs with harder PAW files and cutoffs of up to 260 eV on a coarser mesh, and by a remainder that is fitted to higher cutoffs in small cells, changes it by +0.12 eV. The numerical error is about ±0.07 eV, mostly from the basis.", "A gap as narrow as HSE06's screens too strongly, and one step of GW from it is unreliable.", "The gap with spin–orbit coupling isn't given. The coupling's effect is taken from r²SCAN's band edges, and without a hybrid the crystal has hardly any gap.", "The remaining notes are on the crystal's structure and ground state.", "The ground state's bands, in r²SCAN+rVV10, touch or overlap only slightly, and that functional can close a real gap."], "on_the_method": {"known_error": "We have no test from so narrow a gap in HSE06, and in our tests on six crystals whose gaps in r²SCAN are too narrow to start from, G₀W₀ from HSE06 without spin–orbit coupling was 0.1 to 0.5 eV wider than the measured gap."}}, "run_times": {"this_property": ["G₀W₀@HSE06 quasiparticle energies with their ground state, 3 runs (12 atoms): from 65 s (6 k-points, 871 bands, 105 eV screening cutoff) to 2.5 min (6 k-points, 1,630 bands, 165 eV screening cutoff) on 16 vCPUs (AMD EPYC), summing to 5.1 min.", "G₀W₀@HSE06 quasiparticle energies with their ground state, 2 runs (12 atoms): 1.8 min (48 k-points, 815 bands, 100 eV screening cutoff) and 3.0 min (6 k-points, 3,138 bands, 260 eV screening cutoff) on 60 vCPUs (Intel Xeon).", "G₀W₀@HSE06 quasiparticle energies with their ground state (12 atoms, 6 k-points, 815 bands, 100 eV screening cutoff): 90 s on 4 vCPUs (AMD EPYC).", "r²SCAN+rVV10 single point with band energies (12 atoms, 144 k-points, bands at 11 k-points): 12 s on 16 vCPUs (AMD EPYC).", "r²SCAN single point (12 atoms, 36 k-points): 13 s on 4 vCPUs (AMD EPYC).", "r²SCAN single point (12 atoms, 300 k-points): 16 s on 16 vCPUs (AMD EPYC).", "r²SCAN single point with band energies, 2 runs (12 atoms, 144 k-points): 27 s (bands at 136 k-points) and 39 s (bands at 394 k-points) on 16 vCPUs (AMD EPYC).", "r²SCAN single point with band energies (12 atoms, 144 k-points, bands at 4 k-points): 30 s on 4 vCPUs (AMD EPYC).", "Together these used 6.7 vCPU-hours."]}}